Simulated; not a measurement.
{"formula": "BaRhCuSb2", "space_group": "P4/nmm", "property": "Bader charges", "method": {"name": "r²SCAN, with Bader's analysis of the density", "program": "our DFT code", "known_error": "In our tests on over 100 crystals, our DFT code's and VASP's mean charges of an element differed by 0.01 e in the median, and by about 0.3 e at most, in perchlorates, where our DFT code's match a calculation with all the electrons."}, "notes": ["Sites are numbered by element in the order of the structure's list, and are given only where an element's atoms differ by 0.05 e or more.", "A Bader charge is not an oxidation state: in a salt it's usually smaller, and in an alloy it also counts how the atoms share the space.", "Our own script averages the atoms' charges, and gives any maximum of the density on a bond between two like atoms of a non-metal or metalloid to those atoms.", "Electrons between the atoms, as in an electride, count as an atom's unless the density has a maximum there.", "The values leave out spin–orbit coupling."], "structure": {"origin_choice": 2, "cell": {"a": 4.7, "c": 10.638}, "sites": [["Ba", "2c", 0.25, 0.25, 0.2414], ["Rh", "2c", 0.25, 0.25, 0.6151], ["Cu", "2a", 0.75, 0.25, 0], ["Sb", "2b", 0.75, 0.25, 0.5], ["Sb", "2c", 0.25, 0.25, 0.8689]], "relaxed_in": "r²SCAN", "starting_structure": "a calculated one from the Open Quantum Materials Database"}, "values": {"mean_charges_e": {"Ba": 1.27, "Rh": -0.77, "Cu": -0.06, "Sb": -0.22}, "charges_of_unlike_sites_e": {"Sb1": 0.13, "Sb2": -0.58}, "mean_basin_volumes_Å3": {"Ba": 25.4, "Rh": 22.0, "Cu": 16.9, "Sb": 26.6}}, "ground_state": {"method": "r²SCAN", "program": "our DFT code", "energy_above_hull_meV_per_atom": 24, "magnetic_order": "none"}, "run_times": {"this_property": ["Our DFT code, r²SCAN single point with Bader charges (10 atoms, 384 k-points): 35 s on 4 vCPUs (AMD EPYC)."]}}